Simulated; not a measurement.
{"formula": "SnN2Se2", "space_group": "C2/m", "property": "band gap under pressure", "method": {"name": "r²SCAN+rVV10, from cells of slightly less and more volume with the shape and atoms relaxed, at 0 K", "program": "dft", "known_error": "In our tests of r²SCAN on nine mostly stiff crystals without moments, the gap's dE/d ln V was on average 1.0 eV from the measured one and its dE/dP 7 meV per GPa, though a soft crystal's error per GPa can be many times that."}, "notes": ["Its molecules, chains or layers are only weakly bound to one another, so the modulus, and any slope per GPa, is rough.", "The slopes leave out spin–orbit coupling, which can change them."], "caution": "Some of these results are doubtful; see the notes after them.", "structure": {"cell": {"a": 6.612, "b": 3.814, "c": 9.873, "beta": 97.88}, "sites": [["Sn", "2a", 0, 0, 0], ["N", "4i", 0.0544, 0, 0.463], ["Se", "4i", 0.3662, 0, 0.1611]], "relaxed_in": "r²SCAN+rVV10", "starting_structure": "a calculated one from the Alexandria database"}, "values": {"gap_slope_with_pressure_meV_per_GPa": -15.9, "gap_slope_with_log_volume_eV": 0.18, "least_direct_gap_slope_with_log_volume_eV": -0.08, "hydrostatic_bulk_modulus_GPa": 11.2}, "ground_state": {"method": "r²SCAN+rVV10", "program": "dft", "energy_above_hull_meV_per_atom": 16, "band_gap_eV": 1.05, "band_gap_with_spin_orbit_eV": 1.03, "magnetic_order": "none"}, "notes_on_the_results": {"notes": ["With 2% less and more volume (steps of 0.02 in ln V), and the shape and atoms relaxed, the pressure changes by +0.25 and −0.20 GPa, which is a bulk modulus of 11.2 GPa. Each 1% of volume changes a by 0.09%, b by 0.08% and c by 0.80%, and the angles too.", "The r²SCAN+rVV10 gap changes by −3 meV when squeezed and by +4 meV when stretched, so dE/d ln V is 0.18 eV and dE/dP is −15.9 meV per GPa.", "The least direct gap changes by +2 meV when squeezed and by −1 meV when stretched, so its dE/d ln V is −0.08 eV and its dE/dP is 7.5 meV per GPa.", "A slope of under 1 eV in the volume is within the method's error, so even its sign is unsure.", "The remaining notes are on the crystal's structure and ground state.", "At its size, the gap in r²SCAN+rVV10 is typically 20 to 40% too narrow, by our tests, and can be under half the real one."]}, "run_times": {"this_property": ["r²SCAN+rVV10 relaxation in a fixed cell, 9 runs (5 atoms, 300 k-points): from 9 s (2 steps) to 16 s (5 steps) on 16 vCPUs (AMD EPYC), summing to 97 s.", "r²SCAN+rVV10 single point with band energies, 3 runs (5 atoms, 72 k-points, bands at 80 k-points): 11 s each on 4 vCPUs (AMD EPYC), summing to 33 s.", "Together these used 28 vCPU-minutes."]}}